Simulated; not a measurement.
{"material": "amorphous SiO₂/largely crystalline HfO₂ with an oxide layer of Bi", "family": "dipole layers between amorphous silica and largely crystalline hafnia", "design": {"dopant": "Bi", "codopant": null, "share": 50}, "added_cations_1e14_per_cm2": {"Bi": 7.26}, "method": "Learned potentials made this structure. NEP89 quenched the two films, and PET-MAD relaxed them, and then, with every mass set to 25 u, melted the middle of the stack at 5000 K, held it at 3200 K for 4.5 ps, cooled it to 1400 K in 9 ps and then to 100 K, and relaxed it. r²SCAN at 500 eV (PAW, Γ point, dipole correction) then relaxed it for up to 12 steps, towards 0.12 eV/Å. Atoms tagged 0 stayed where the potentials put them, and those tagged 2 moved as one body. The undoped stacks' and crystalline oxides' values were calculated beforehand in the DFT code, with the same PAW files. A threshold shift is the vacuum step of a blank, which is the same stack with a layer of HfO₂, less this stack's.", "check_against_measurements": "This method missed its check: for six elements, differences between mean shifts were 0.32 V off, where 0.25 was allowed and predicting no change gives 0.44. That supports a large change's direction, and not its size. The other quantities are unchecked. No measured shift was compared for Bi.", "limits": "There is no silicon channel, gate metal or fixed charge, and the layer was put at the interface by hand. The potentials have no explicit long-range electrostatics. PET-MAD's energies favour large dipoles more than r²SCAN's do, so it probably exaggerates differences between layers. The slab's free faces can set its gap. The melt's height is fixed by an assumed volume for each oxide, which the added thickness mostly repeats.", "note": "This is one small glass. Its step scatters from glass to glass by 0.6 to 1.2 V, depending on the layer, so only the mean of many is a prediction. A state's shares are as the DFT code divides it among the atoms, and another division would give other shares.", "zero_of_the_shifts": "The blank only adds HfO₂ to HfO₂, which should shift nothing, yet its vacuum step lies 0.26 ± 0.05 V from that of the stack with no layer, for an unknown cause. So the zero of these shifts is unsure by about that much, and those from the blank were mostly more negative than the measured ones.", "threshold_shift_of_all_cells_V": {"mean": -0.673, "standard_error": 0.064, "cells": 128, "mean_from_the_stack_with_no_layer": -0.408}, "r2SCAN": {"vacuum_step_hafnia_less_silica_eV": -1.091, "slab_gap_eV": 3.641, "highest_filled_state_shares": {"O": 0.82, "Si": 0.0, "Hf": 0.02, "Bi": 0.15}, "lowest_empty_state_shares": {"O": 0.46, "Si": 0.03, "Hf": 0.01, "Bi": 0.5}, "threshold_shift_V": -0.767, "largest_force_left_eV_per_angstrom": 1.351, "dopants": {"Bi": {"effective_coordination_number": 3.76, "oxygen_bond_angstrom": 2.194, "share_of_its_oxygens_on_Si": 0.46, "share_of_its_oxygens_on_Hf": 0.5}}, "Si_O_Si_bridges": 41, "oxygens_on_one_Si": 14, "O_O_bonds": 0}, "structure_from_the_learned_potentials": {"cell_angstrom": [10.5, 10.5, 30.0], "elements": "O O Si O Si O O O O O Si Si O O O O O O O Si O O Si O O O O O Si O O O O Si O Si O Si O O Si O O O Si O O O Si O Si Si Si Si Si O O O O O O O O O Si Si Si Si O Si O Si Hf O O O Hf Hf O O O O O O Hf Hf O O O O O O O O O O O O O O O Hf Hf O O Hf Hf O O Hf Hf O O O Hf O O Hf Hf Hf O Hf O O O O O Hf O O Hf Hf O Hf O O O O Hf Hf O O Hf Hf O O O O Bi O O O O Bi O O O Bi Bi Bi O Bi Bi Bi", "tags": "00010011011110000011101100110101000001010110010010111111110011111000000011221221212122212111122122222211211112222122112211212112221121111212111211111111111111111111", "positions_angstrom": [[3.497, 2.172, 6.467], [4.709, 10.22, 8.794], [0.591, 2.062, 8.829], [7.442, 2.573, 9.498], [2.102, 1.363, 6.477], [1.678, 7.81, 5.369], [0.821, 2.072, 10.424], [2.88, 3.288, 11.616], [9.574, 1.588, 8.485], [8.669, 0.594, 10.733], [6.747, 3.948, 9.926], [8.625, 5.967, 11.35], [5.382, 3.708, 10.744], [1.025, 2.388, 5.812], [9.637, 4.157, 6.56], [4.038, 8.484, 6.021], [7.383, 0.137, 8.436], [5.687, 0.768, 6.627], [4.744, 7.741, 11.083], [4.07, 4.376, 11.417], [10.088, 5.976, 10.569], [10.448, 8.305, 9.102], [4.569, 1.008, 9.772], [7.732, 4.704, 10.959], [1.365, 6.654, 7.75], [8.922, 6.267, 8.181], [8.18, 7.347, 10.508], [2.328, 7.81, 10.026], [2.509, 8.99, 6.127], [9.722, 9.762, 12.76], [2.26, 10.498, 5.602], [3.13, 0.962, 10.472], [4.19, 7.248, 8.398], [8.236, 1.189, 9.304], [9.948, 6.637, 5.834], [6.011, 10.142, 7.768], [7.526, 5.428, 6.14], [3.785, 7.064, 9.97], [5.747, 3.474, 6.542], [7.185, 10.268, 12.733], [4.978, 2.168, 7.082], [6.89, 4.361, 14.191], [8.674, 6.062, 12.956], [4.911, 2.234, 8.725], [9.001, 5.64, 6.689], [2.516, 4.769, 14.908], [5.216, 6.1, 6.502], [1.629, 1.094, 8.026], [8.248, 5.214, 14.326], [0.963, 3.523, 8.189], [4.733, 8.106, 12.682], [9.452, 7.065, 9.475], [5.694, 0.418, 12.523], [2.128, 1.878, 11.381], [5.872, 9.25, 17.352], [3.578, 5.514, 10.358], [4.52, 4.937, 12.83], [1.711, 1.11, 12.745], [6.573, 4.87, 8.595], [2.074, 9.091, 7.68], [5.455, 1.58, 13.598], [5.646, 0.921, 10.98], [8.804, 1.761, 13.202], [4.612, 9.735, 12.763], [8.67, 0.41, 12.333], [6.244, 4.941, 6.988], [4.938, 7.596, 7.03], [1.471, 7.997, 8.675], [6.199, 8.6, 7.302], [1.042, 6.544, 6.151], [1.518, 5.007, 5.867], [0.704, 3.779, 6.587], [10.056, 9.162, 20.396], [4.508, 2.57, 20.65], [6.412, 6.601, 22.815], [9.912, 4.078, 22.626], [6.275, 3.696, 20.485], [8.162, 5.486, 23.108], [8.158, 9.365, 24.561], [8.138, 0.037, 20.946], [6.412, 4.077, 22.624], [8.113, 5.212, 20.851], [2.911, 6.601, 22.817], [9.82, 0.112, 18.992], [4.661, 5.487, 23.107], [1.16, 0.238, 23.093], [8.165, 6.926, 24.628], [6.332, 2.03, 19.001], [9.911, 1.358, 22.807], [0.911, 3.747, 16.774], [6.706, 9.284, 15.975], [4.77, 10.463, 17.395], [4.639, 5.149, 20.956], [4.659, 9.366, 24.565], [4.662, 6.925, 24.631], [1.225, 5.217, 20.962], [6.409, 9.329, 22.612], [4.66, 4.112, 24.577], [9.912, 6.604, 22.806], [4.659, 1.67, 24.622], [9.912, 9.332, 22.61], [6.412, 8.076, 24.198], [4.702, 6.324, 19.009], [4.725, 10.198, 20.728], [2.911, 9.327, 22.611], [6.245, 2.703, 15.016], [9.943, 3.957, 20.434], [1.186, 2.749, 20.486], [6.208, 4.891, 18.853], [1.16, 5.486, 23.106], [9.912, 8.074, 24.193], [1.162, 4.112, 24.578], [1.161, 1.67, 24.624], [2.962, 5.167, 18.95], [2.911, 8.075, 24.198], [2.91, 1.353, 22.806], [8.424, 8.004, 20.42], [4.467, 1.126, 19.064], [9.911, 2.82, 24.206], [6.411, 2.819, 24.204], [2.679, 10.499, 19.084], [0.991, 1.317, 19.003], [8.16, 4.112, 24.58], [1.152, 0.861, 17.043], [2.91, 4.077, 22.622], [0.911, 9.241, 14.983], [1.108, 7.914, 20.889], [4.66, 0.237, 23.092], [1.156, 6.925, 24.628], [6.411, 1.353, 22.81], [8.204, 1.341, 19.322], [2.91, 3.864, 20.466], [8.161, 1.67, 24.626], [2.72, 9.202, 20.586], [2.999, 2.452, 18.483], [10.078, 5.487, 19.03], [1.087, 0.048, 20.956], [1.16, 9.365, 24.564], [1.369, 6.581, 19.24], [8.161, 0.24, 23.092], [0.435, 8.384, 18.578], [5.292, 7.732, 17.592], [6.619, 9.088, 20.553], [2.911, 2.819, 24.202], [3.222, 7.67, 19.482], [6.075, 7.57, 13.433], [7.812, 2.031, 16.024], [5.933, 7.336, 20.177], [2.656, 2.664, 16.223], [6.849, 9.742, 18.642], [3.475, 7.493, 13.51], [8.132, 2.739, 20.754], [9.465, 4.195, 14.672], [0.786, 5.589, 15.782], [9.744, 2.604, 18.858], [8.081, 6.402, 15.417], [1.844, 6.757, 17.188], [8.04, 6.368, 19.044], [7.778, 8.335, 14.463], [4.344, 5.811, 14.66], [4.794, 3.399, 16.058], [9.686, 2.121, 15.131], [1.309, 9.476, 12.968], [1.816, 9.185, 16.924]]}, "structure_after_r2SCAN": {"cell_angstrom": [10.5, 10.5, 30.0], "elements": "O O Si O Si O O O O O Si Si O O O O O O O Si O O Si O O O O O Si O O O O Si O Si O Si O O Si O O O Si O O O Si O Si Si Si Si Si O O O O O O O O O Si Si Si Si O Si O Si Hf O O O Hf Hf O O O O O O Hf Hf O O O O O O O O O O O O O O O Hf Hf O O Hf Hf O O Hf Hf O O O Hf O O Hf Hf Hf O Hf O O O O O Hf O O Hf Hf O Hf O O O O Hf Hf O O Hf Hf O O O O Bi O O O O Bi O O O Bi Bi Bi O Bi Bi Bi", "tags": "00010011011110000011101100110101000001010110010010111111110011111000000011221221212122212111122122222211211112222122112211212112221121111212111211111111111111111111", "positions_angstrom": [[3.497, 2.172, 6.467], [4.709, 10.22, 8.794], [0.591, 2.062, 8.829], [7.41, 2.557, 9.339], [2.102, 1.363, 6.477], [1.678, 7.81, 5.369], [0.884, 2.175, 10.423], [2.988, 3.414, 11.729], [9.574, 1.588, 8.485], [8.696, 0.843, 10.794], [6.771, 3.905, 9.875], [8.76, 5.793, 11.309], [5.398, 3.633, 10.648], [1.025, 2.388, 5.812], [9.637, 4.157, 6.56], [4.038, 8.484, 6.021], [7.383, 0.137, 8.436], [5.687, 0.768, 6.627], [4.712, 7.784, 11.067], [4.215, 4.452, 11.37], [10.188, 5.852, 10.461], [10.448, 8.305, 9.102], [4.59, 1.018, 9.77], [7.808, 4.583, 10.91], [1.365, 6.654, 7.75], [8.922, 6.267, 8.181], [8.296, 7.242, 10.589], [2.319, 7.808, 10.028], [2.509, 8.99, 6.127], [9.812, 10.143, 12.746], [2.26, 10.498, 5.602], [3.154, 1.063, 10.482], [4.19, 7.248, 8.398], [8.236, 1.189, 9.304], [9.948, 6.637, 5.834], [6.011, 10.142, 7.768], [7.526, 5.428, 6.14], [3.788, 7.078, 9.96], [5.747, 3.474, 6.542], [7.229, 10.163, 12.542], [4.978, 2.168, 7.082], [7.186, 4.189, 14.228], [8.93, 5.822, 12.9], [4.911, 2.234, 8.725], [9.001, 5.64, 6.689], [3.425, 4.497, 14.669], [5.216, 6.1, 6.502], [1.629, 1.094, 8.026], [8.484, 5.138, 14.368], [0.963, 3.523, 8.189], [4.83, 8.06, 12.681], [9.507, 7.015, 9.471], [5.736, 0.358, 12.51], [2.206, 2.04, 11.375], [6.45, 9.488, 16.669], [3.602, 5.52, 10.299], [4.985, 5.189, 12.554], [1.798, 1.272, 12.752], [6.573, 4.87, 8.595], [2.074, 9.091, 7.68], [5.622, 1.517, 13.599], [5.653, 0.895, 10.978], [8.397, 1.841, 13.453], [4.653, 9.687, 12.803], [8.585, 0.63, 12.389], [6.244, 4.941, 6.988], [4.938, 7.596, 7.03], [1.471, 7.997, 8.675], [6.199, 8.6, 7.302], [1.042, 6.544, 6.151], [1.518, 5.007, 5.867], [0.704, 3.779, 6.587], [10.55, 9.33, 19.677], [5.002, 2.796, 19.921], [6.946, 6.811, 22.054], [10.446, 4.288, 21.864], [6.839, 3.882, 19.732], [8.696, 5.695, 22.346], [8.692, 9.575, 23.8], [8.684, 0.235, 20.2], [6.946, 4.286, 21.862], [8.617, 5.411, 20.115], [3.446, 6.81, 22.055], [10.372, 0.265, 18.285], [5.195, 5.696, 22.346], [1.694, 0.448, 22.332], [8.699, 7.136, 23.866], [6.829, 2.206, 18.423], [10.445, 1.567, 22.046], [1.492, 3.585, 15.891], [7.35, 9.567, 15.328], [5.426, 10.761, 16.627], [5.147, 5.373, 20.193], [5.193, 9.576, 23.804], [5.196, 7.135, 23.869], [1.757, 5.412, 20.199], [6.943, 9.539, 21.85], [5.194, 4.322, 23.815], [10.446, 6.813, 22.044], [5.193, 1.88, 23.86], [10.446, 9.542, 21.848], [6.946, 8.285, 23.436], [5.23, 6.534, 18.345], [5.248, 10.434, 19.976], [3.446, 9.536, 21.85], [6.902, 2.306, 14.966], [10.447, 4.092, 19.682], [1.694, 2.915, 19.84], [6.747, 5.11, 18.11], [1.694, 5.696, 22.345], [10.446, 8.283, 23.431], [1.696, 4.322, 23.817], [1.695, 1.879, 23.862], [3.495, 5.336, 18.178], [3.446, 8.285, 23.437], [3.445, 1.562, 22.044], [8.922, 8.184, 19.697], [4.991, 1.364, 18.345], [10.446, 3.029, 23.444], [6.945, 3.028, 23.442], [3.244, 10.6, 18.277], [1.568, 1.463, 18.368], [8.694, 4.322, 23.818], [1.559, 0.886, 16.335], [3.444, 4.286, 21.861], [1.018, 9.043, 14.537], [1.64, 8.098, 20.113], [5.194, 0.446, 22.33], [1.691, 7.134, 23.866], [6.945, 1.563, 22.048], [8.756, 1.52, 18.386], [3.418, 4.047, 19.722], [8.695, 1.88, 23.864], [3.274, 9.352, 19.81], [3.392, 2.571, 17.826], [10.559, 5.599, 18.289], [1.662, 0.217, 20.181], [1.694, 9.574, 23.802], [1.847, 6.686, 18.492], [8.695, 0.449, 22.331], [0.834, 8.461, 17.815], [5.854, 7.983, 16.881], [7.168, 9.336, 19.822], [3.445, 3.028, 23.44], [3.658, 7.843, 18.597], [6.285, 7.543, 13.23], [8.481, 1.942, 16.3], [6.355, 7.615, 19.513], [3.39, 2.51, 15.486], [7.435, 9.981, 17.922], [3.764, 7.365, 13.68], [8.713, 2.951, 19.88], [9.736, 4.273, 14.884], [1.508, 5.461, 14.847], [10.405, 2.757, 18.058], [8.169, 6.465, 15.253], [2.082, 6.727, 16.386], [8.578, 6.557, 18.273], [8.169, 8.261, 13.971], [5.14, 5.738, 14.544], [5.446, 2.984, 16.017], [10.343, 2.146, 15.151], [1.342, 9.654, 12.623], [2.191, 9.147, 16.276]]}, "run_times": ["melt and quench of 2 cells with the learned potential PET-MAD, 64 runs (164 atoms): 2,056 to 6,137 s each on 4 vCPUs (AMD EPYC, Intel Xeon).", "r²SCAN relaxation, 128 runs (164 atoms): 102 to 1,683 s each on 16 vCPUs (AMD EPYC, Intel Xeon).", "HSE06 single point, 4 runs (164 atoms): 392 to 1,036 s each on 16 vCPUs (AMD EPYC, Intel Xeon)."]}